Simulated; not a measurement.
{"formula": "TiO", "space_group": "Pm", "property": "electric field gradients and quadrupole couplings", "method": {"name": "r²SCAN+U (U = 1.4 eV on Ti)", "program": "dft", "known_error": "In our tests on 74 crystals, none a known magnet or with a U, 83 quadrupole couplings lay typically 10% from the measured ones, but small ones can be far off, and in four salts with nearly degenerate d orbitals Fe's Mössbauer splittings were mostly 1.6 to 3 times too large."}, "notes": ["The gradients are for atoms at rest. Vzz is the tensor's principal value of largest size. A coupling is the size of eQVzz/h, for the isotope's tabulated quadrupole moment Q (Stone, IAEA, INDC(NDS)-0833, 2021). A site's number counts its element's sites in the structure's order.", "The gradients are those of the magnetic state, whose order, uneven filling of the orbitals or slight distortion can give a site a gradient or an asymmetry that the structure's symmetry forbids. Where it makes a site's atoms differ, the largest is given. An NQR line leaves out the hyperfine field of that order, which would split it.", "The remaining notes are on the crystal's structure and ground state.", "r²SCAN+U can choose the wrong magnetic order, or give one to a crystal that really has none.", "A U can give moments to a compound with one d electron that really has none, as it does the metal SrVO₃, and VO₂, whose ions really pair."], "caution": "Some of these results are doubtful; see the notes after them.", "values": {"sites": {"Ti1": {"Vzz_1e21_V_per_m2": 3.43, "asymmetry": 0.13, "Vzz_axis": "at 54° to its shortest bond (to O)", "isotope": "49Ti", "quadrupole_coupling_size_MHz": 20.5, "highest_NQR_line_MHz": 4.39}, "Ti2": {"Vzz_1e21_V_per_m2": 2.25, "asymmetry": 0.67, "Vzz_axis": "at 44° to its shortest bond (to O)", "isotope": "49Ti", "quadrupole_coupling_size_MHz": 13.5, "highest_NQR_line_MHz": 2.75}, "Ti3": {"Vzz_1e21_V_per_m2": -2.54, "asymmetry": 0.48, "Vzz_axis": "along b", "isotope": "49Ti", "quadrupole_coupling_size_MHz": 15.2, "highest_NQR_line_MHz": 3.18}, "Ti4": {"Vzz_1e21_V_per_m2": -2.13, "asymmetry": 0.32, "Vzz_axis": "along b", "isotope": "49Ti", "quadrupole_coupling_size_MHz": 12.7, "highest_NQR_line_MHz": 2.7}, "Ti5": {"Vzz_1e21_V_per_m2": -2.28, "asymmetry": 0.88, "Vzz_axis": "along b", "isotope": "49Ti", "quadrupole_coupling_size_MHz": 13.6, "highest_NQR_line_MHz": 2.67}, "Ti6": {"Vzz_1e21_V_per_m2": 1.52, "asymmetry": 0.5, "Vzz_axis": "along c", "isotope": "49Ti", "quadrupole_coupling_size_MHz": 9.09, "highest_NQR_line_MHz": 1.9}, "Ti7": {"Vzz_1e21_V_per_m2": 3.8, "asymmetry": 0.85, "Vzz_axis": "along b", "isotope": "49Ti", "quadrupole_coupling_size_MHz": 22.7, "highest_NQR_line_MHz": 4.48}, "Ti8": {"Vzz_1e21_V_per_m2": 2.91, "asymmetry": 0.21, "Vzz_axis": "along b", "isotope": "49Ti", "quadrupole_coupling_size_MHz": 17.4, "highest_NQR_line_MHz": 3.7}, "Ti9": {"Vzz_1e21_V_per_m2": 3.71, "asymmetry": 0.6, "Vzz_axis": "along b", "isotope": "49Ti", "quadrupole_coupling_size_MHz": 22.1, "highest_NQR_line_MHz": 4.57}, "O1": {"Vzz_1e21_V_per_m2": -2.02, "asymmetry": 0.68, "isotope": "17O", "quadrupole_coupling_size_MHz": 1.25, "highest_NQR_line_MHz": 0.349}, "O2": {"Vzz_1e21_V_per_m2": -1.31, "asymmetry": 0.06, "isotope": "17O", "quadrupole_coupling_size_MHz": 0.811, "highest_NQR_line_MHz": 0.243}, "O3": {"Vzz_1e21_V_per_m2": -1.89, "asymmetry": 0.05, "isotope": "17O", "quadrupole_coupling_size_MHz": 1.17, "highest_NQR_line_MHz": 0.351}, "O4": {"Vzz_1e21_V_per_m2": -1.09, "asymmetry": 0.25, "isotope": "17O", "quadrupole_coupling_size_MHz": 0.674, "highest_NQR_line_MHz": 0.2}, "O5": {"Vzz_1e21_V_per_m2": -1.91, "asymmetry": 0.23, "isotope": "17O", "quadrupole_coupling_size_MHz": 1.19, "highest_NQR_line_MHz": 0.352}, "O6": {"Vzz_1e21_V_per_m2": -1.49, "asymmetry": 0.04, "isotope": "17O", "quadrupole_coupling_size_MHz": 0.924, "highest_NQR_line_MHz": 0.277}, "O7": {"Vzz_1e21_V_per_m2": 1.08, "asymmetry": 0.52, "isotope": "17O", "quadrupole_coupling_size_MHz": 0.669, "highest_NQR_line_MHz": 0.192}, "O8": {"Vzz_1e21_V_per_m2": 1.47, "asymmetry": 0.84, "isotope": "17O", "quadrupole_coupling_size_MHz": 0.91, "highest_NQR_line_MHz": 0.247}, "O9": {"Vzz_1e21_V_per_m2": -2.62, "asymmetry": 0.15, "isotope": "17O", "quadrupole_coupling_size_MHz": 1.62, "highest_NQR_line_MHz": 0.484}}}, "structure": {"cell": {"a": 7.704, "b": 2.882, "c": 8.75, "beta": 100.6}, "sites": [["Ti", "1a", 0, 0, 0], ["Ti", "1a", -0.0007, 0, 0.6761], ["Ti", "1a", 0.3304, 0, 0.2215], ["Ti", "1a", 0.3325, 0, 0.5607], ["Ti", "1a", 0.6678, 0, 0.1179], ["Ti", "1a", 0.6684, 0, 0.7799], ["Ti", "1b", 0.0145, 0.5, 0.3391], ["Ti", "1b", 0.3368, 0.5, 0.8925], ["Ti", "1b", 0.6558, 0.5, 0.4513], ["O", "1b", 0.0802, 0.5, 0.8517], ["O", "1b", 0.1285, 0.5, 0.1582], ["O", "1b", 0.1278, 0.5, 0.5595], ["O", "1b", 0.3976, 0.5, 0.4033], ["O", "1b", 0.463, 0.5, 0.1067], ["O", "1b", 0.4665, 0.5, 0.7199], ["O", "1b", 0.765, 0.5, 0.2704], ["O", "1b", 0.774, 0.5, 0.9676], ["O", "1b", 0.7951, 0.5, 0.6606]], "relaxed_in": "r²SCAN+U (U = 1.4 eV on Ti)", "starting_structure": "a calculated one from the Open Quantum Materials Database"}, "ground_state": {"method": "r²SCAN+U", "program": "dft", "energy_above_hull_meV_per_atom": 64, "magnetic_order": "antiferromagnetic"}, "notes_on_the_results": {"notes": ["At O1, O2, O3, O4, O5, O6, O7, O8 and O9, a coarser mesh of k-points may change the gradient by up to a quarter, or by 0.04 × 10²¹ V/m² where it is small.", "Where the asymmetry is near 1, Vzz's sign and axis say little.", "The remaining notes are on the crystal's structure and ground state.", "Another structure of this formula, one from the Materials Project in space group P-62m, lies 51 meV per atom below the crystal.", "The lowest calculated mixture of competing phases rests on the fitted energy of Ti, with which that metal's compounds are usually off by 0.1 eV for each of its atoms, and seldom by over 0.3. Alloys and other metal-rich compounds of Ti are left out in r²SCAN+U, and one of them might lower the mixture.", "The electrons with a U may settle in several states, and this is the lowest that a search found in this cell.", "The crystal comes out as a metal with its U, which suits insulators: a U favours moments, and an order of charges or orbitals that would open a gap can be missed."]}, "run_times": {"this_property": ["r²SCAN+U single point with electric field gradients, 2 runs (36 atoms, spin-polarised): 6.7 min (144 k-points) and 11 min (252 k-points) on 16 vCPUs (Intel Xeon)."]}}